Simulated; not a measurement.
{"formula": "Cu5Au4Al", "space_group": "P-1", "property": "plasma frequency and Fermi velocity", "method": {"name": "r²SCAN", "program": "The DFT code and BoltzTraP2 26.3.1", "known_error": "In our tests on 28 metals, its plasma frequencies missed the measured ones by 13% in the median and were mostly too high, most of all in the magnets Fe and FeSn, at 1.7 and 2.6 times the measured."}, "notes": ["BoltzTraP2 interpolated the bands from 16644 irreducible k-points. The sums over the Fermi surface are at 300 K, without spin–orbit coupling. The plasma frequency is Drude's, unscreened. All electrons are taken to have one mean free path λ, which isn't calculated. Correlations that make electrons heavier are left out."], "structure": {"cell": {"a": 4.591, "b": 5.393, "c": 6.223, "alpha": 76.39, "beta": 74.41, "gamma": 77.51}, "sites": [["Cu", "1a", 0, 0, 0], ["Cu", "2i", 0.2155, 0.2857, 0.6101], ["Cu", "2i", 0.4061, 0.0939, 0.1922], ["Au", "2i", 0.1886, 0.7976, 0.6149], ["Au", "2i", 0.3744, 0.6067, 0.2023], ["Al", "1c", 0, 0.5, 0]], "relaxed_in": "r²SCAN", "starting_structure": "a calculated one from the Alexandria database"}, "values": {"plasma_frequency_eV": 7.32, "rms_fermi_velocity_1e5_m_per_s": 10.3, "resistivity_times_mean_free_path_1e-16_ohm_m2": 9.72, "lowest_plasma_frequency_eV": 6.85, "highest_plasma_frequency_eV": 7.87, "resistivity_times_mean_free_path_along_best_axis_1e-16_ohm_m2": 8.63, "resistivity_times_mean_free_path_along_worst_axis_1e-16_ohm_m2": 10.9}, "ground_state": {"method": "r²SCAN", "program": "dft", "energy_above_hull_meV_per_atom": 10, "magnetic_order": "none"}, "notes_on_the_results": {"notes": ["The plasma frequency is 7.87 eV at 7° from the normal to the bc plane, 7.21 at 19° from c and 6.85 at 25° from the normal to the ac plane, with a root mean square of 7.32. On their own k-mesh, these sums have 0.28 states per eV and atom at the Fermi level.", "The resistivity times λ is 8.63 × 10⁻¹⁶ Ω m² at 10° from the normal to the bc plane, 9.85 at 6° from [011] and 10.9 at 16° from [01−1], with a harmonic mean of 9.72."]}, "run_times": {"this_property": ["r²SCAN single point with band energies, 34 runs (10 atoms, 360 k-points): from 16 s (bands at 282 k-points) to 32 s (bands at 925 k-points) on 16 vCPUs (AMD EPYC), summing to 15 min.", "BoltzTraP2, band interpolation and Boltzmann transport, 3 runs (10 atoms, 6 bands): from 16 s (743 irreducible k-points) to 37 s (2,048 irreducible k-points) on 4 vCPUs (AMD EPYC), summing to 71 s.", "BoltzTraP2, band interpolation and Boltzmann transport, 2 runs (10 atoms, 6 bands): 77 s (5,743 irreducible k-points) and 15 min (16,644 irreducible k-points) on 32 vCPUs (AMD EPYC).", "Together these used 13 vCPU-hours."]}}